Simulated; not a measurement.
{"formula": "Hf2CSb", "space_group": "R-3m", "property": "plasma frequency and Fermi velocity", "method": {"name": "r²SCAN", "program": "The DFT code and BoltzTraP2 26.3.1", "known_error": "In our tests on 28 metals, its plasma frequencies missed the measured ones by 13% in the median and were mostly too high, most of all in the magnets Fe and FeSn, at 1.7 and 2.6 times the measured."}, "notes": ["BoltzTraP2 interpolated the bands from 319 irreducible k-points. The sums over the Fermi surface are at 300 K, without spin–orbit coupling. The plasma frequency is Drude's, unscreened. All electrons are taken to have one mean free path λ, which isn't calculated. Correlations that make electrons heavier are left out."], "structure": {"cell": {"a": 3.436, "c": 20.648}, "sites": [["Hf", "6c", 0, 0, 0.2768], ["C", "3a", 0, 0, 0], ["Sb", "3b", 0, 0, 0.5]], "relaxed_in": "r²SCAN", "starting_structure": "a calculated one from the Alexandria database"}, "values": {"plasma_frequency_eV": 4.98, "rms_fermi_velocity_1e5_m_per_s": 6.08, "resistivity_times_mean_free_path_1e-16_ohm_m2": 12.7, "lowest_plasma_frequency_eV": 2.9, "highest_plasma_frequency_eV": 5.75, "resistivity_times_mean_free_path_along_best_axis_1e-16_ohm_m2": 9.72, "resistivity_times_mean_free_path_along_worst_axis_1e-16_ohm_m2": 32.2}, "ground_state": {"method": "r²SCAN", "program": "dft", "energy_above_hull_meV_per_atom": 99, "magnetic_order": "none"}, "notes_on_the_results": {"notes": ["The plasma frequency is 5.75 eV in the ab plane and 2.90 along c, with a root mean square of 4.98. On their own k-mesh, these sums have 0.45 states per eV and atom at the Fermi level.", "The resistivity times λ is 9.72 × 10⁻¹⁶ Ω m² in the ab plane and 32.2 along c, with a harmonic mean of 12.7.", "The remaining notes are on the crystal's structure and ground state.", "Another structure of this formula, one from Alexandria in space group P6_3/mmc, lies 74 meV per atom below the crystal."]}, "run_times": {"this_property": ["r²SCAN single point with band energies, 3 runs (4 atoms, 722 k-points): from 19 s (bands at 132 k-points) to 27 s (bands at 319 k-points) on 4 vCPUs (Intel Xeon), summing to 68 s.", "BoltzTraP2, band interpolation and Boltzmann transport, 2 runs (4 atoms, 4 bands): 6 s (132 irreducible k-points) and 6 s (319 irreducible k-points) on 4 vCPUs (AMD EPYC).", "Together these used 5.3 vCPU-minutes."]}}